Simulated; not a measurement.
{"material": "amorphous Y₀.₆Be₀.₄O₁.₁₁N₀.₁₂ on 4H-SiC", "family": "amorphous insulators on GaN and silicon carbide", "design": {"channel": "4H-SiC", "host": "Y", "guest": "Be", "share": 0.4, "nitrogen": 0.1}, "what": "one periodic stack of amorphous Y₀.₆Be₀.₄O₁.₁₁N₀.₁₂ and 4H-SiC(0001), with two interfaces", "formula": "Be19Y29C120H24N7O64Si120", "method": "Quenched from the melt with the learned potential PET-MAD, and partly relaxed in r²SCAN with the channel's inner planes held. The barriers use this stack's line-up, HSE06 edges for the channel, and dielectric-dependent PBE0 edges for the vibrating glass. The channel is two mirrored halves, whose backs are capped with hydrogen and face each other across a gap.", "check_against_measurements": {"summary": "Barriers for holes were compared with 18 photoemission values from three groups, mostly of simple oxides on GaN. A change of insulator within one group's values was 0.63 eV off, against 1.03 eV for predicting no change, but among the metal oxides alone it was hardly better than predicting no change. Barriers for electrons failed the same check (1.6 eV off, no better than no change), and oxynitrides, the interface's own dipole and the other properties are unchecked.", "properties": {"barrier for holes": {"bar": "missed, with an error in a change of 0.63 eV, where 0.5 was allowed and predicting no change gives 1.03", "least_change_taken_as_resolved": "0.65 eV"}}, "failed": {"barrier for electrons": "an error in a change of 1.63 eV, against a bar of 0.50 and 1.60 for predicting no change"}}, "known_limit": "Against 12 measured cases on GaN and SiC, ten of this method's conduction edges were within about 0.8 eV, as often high as low. MgO's was about 3 eV too low, and that of an oxide of Al and Ti 1.5 eV too high. So a change in the barrier for electrons between insulators was no better than predicting none.", "caveats": ["By our own rule, a cell is partly crystallised if its cations' strongest Bragg peak is over half a perfect crystal's. Glassy ones have 0.15 to 0.4 of it, and some lie between.", "The hybrid's gaps of these glasses can miss those of real films by about 2 eV either way. Silica's is 9.9 eV against a measured 8.9 (Afanas'ev and Stesmans, 2000), and MgO's barriers on GaN are 2.3 eV for holes and 0.1 for electrons, against a measured 1.2 and 2.8 (Supardan and colleagues, 2019)."], "quench_ps": 13.8, "partly_crystallised": false, "strongest_bragg_peak_of_the_cations": 0.245, "barriers_ev": {"electrons": 1.07, "holes": 0.915}, "r2scan_gap_at_one_k_point_ev": 1.581, "largest_force_left_ev_angstrom": 0.094, "structure_from_learned_potential": {"lattice_angstrom": [[9.228, 5.328, 0.0], [-9.228, 5.328, 0.0], [0.0, 0.0, 45.189]], "sites_fractional": [["Si", 0.0004, 0.4957, 0.6077], ["Si", 0.1616, 0.8254, 0.606], ["Si", 0.0104, 0.0039, 0.6052], ["Si", 0.1658, 0.3352, 0.6049], ["Si", 0.3354, 0.6684, 0.6054], ["Si", 0.3352, 0.1755, 0.607], ["Si", 0.4958, 0.5014, 0.6071], ["Si", 0.6627, 0.8337, 0.6077], ["Si", 0.4967, 0.9991, 0.6079], ["Si", 0.6668, 0.3345, 0.6092], ["Si", 0.8304, 0.6666, 0.5983], ["Si", 0.8329, 0.1654, 0.6092], ["C", 0.1653, 0.6631, 0.5924], ["C", 0.3285, 0.0007, 0.5943], ["C", 0.1694, 0.17, 0.5914], ["C", 0.3329, 0.5011, 0.5914], ["C", 0.4999, 0.8365, 0.5918], ["C", 0.5028, 0.3372, 0.5936], ["C", 0.6631, 0.6659, 0.5926], ["C", 0.837, 0.9998, 0.5945], ["C", 0.6665, 0.1673, 0.5943], ["C", 0.8339, 0.5, 0.5935], ["C", 0.9996, 0.8329, 0.5917], ["C", 0.9967, 0.3303, 0.5927], ["Si", 0.1668, 0.6658, 0.5507], ["Si", 0.3329, 0.0003, 0.5515], ["Si", 0.1672, 0.1674, 0.5501], ["Si", 0.3332, 0.5001, 0.5503], ["Si", 0.5002, 0.8346, 0.5508], ["Si", 0.5003, 0.3335, 0.5513], ["Si", 0.6649, 0.6662, 0.55], ["Si", 0.8338, 0.0008, 0.5516], ["Si", 0.6666, 0.1665, 0.5518], ["Si", 0.8332, 0.4988, 0.5504], ["Si", 0.0004, 0.8338, 0.5495], ["Si", 0.9991, 0.3325, 0.551], ["C", 0.1667, 0.5, 0.5369], ["C", 0.3333, 0.8333, 0.5369], ["C", 0.1667, 1.0, 0.5369], ["C", 0.3333, 0.3333, 0.5369], ["C", 0.5, 0.6667, 0.5369], ["C", 0.5, 0.1667, 0.5369], ["C", 0.6667, 0.5, 0.5369], ["C", 0.8333, 0.8333, 0.5369], ["C", 0.6667, 1.0, 0.5369], ["C", 0.8333, 0.3333, 0.5369], ["C", 0.0, 0.6667, 0.5369], ["C", 0.0, 0.1667, 0.5369], ["Si", 0.1667, 0.5, 0.495], ["Si", 0.3333, 0.8333, 0.495], ["Si", 0.1667, 1.0, 0.495], ["Si", 0.3333, 0.3333, 0.495], ["Si", 0.5, 0.6667, 0.495], ["Si", 0.5, 0.1667, 0.495], ["Si", 0.6667, 0.5, 0.495], ["Si", 0.8333, 0.8333, 0.495], ["Si", 0.6667, 1.0, 0.495], ["Si", 0.8333, 0.3333, 0.495], ["Si", 0.0, 0.6667, 0.495], ["Si", 0.0, 0.1667, 0.495], ["C", 0.1667, 0.6667, 0.481], ["C", 0.3333, 0.0, 0.481], ["C", 0.1667, 0.1667, 0.481], ["C", 0.3333, 0.5, 0.481], ["C", 0.5, 0.8333, 0.481], ["C", 0.5, 0.3333, 0.481], ["C", 0.6667, 0.6667, 0.481], ["C", 0.8333, 0.0, 0.481], ["C", 0.6667, 0.1667, 0.481], ["C", 0.8333, 0.5, 0.481], ["C", 0.0, 0.8333, 0.481], ["C", 0.0, 0.3333, 0.481], ["Si", 0.1667, 0.6667, 0.4393], ["Si", 0.3333, 0.0, 0.4393], ["Si", 0.1667, 0.1667, 0.4393], ["Si", 0.3333, 0.5, 0.4393], ["Si", 0.5, 0.8333, 0.4393], ["Si", 0.5, 0.3333, 0.4393], ["Si", 0.6667, 0.6667, 0.4393], ["Si", 0.8333, 0.0, 0.4393], ["Si", 0.6667, 0.1667, 0.4393], ["Si", 0.8333, 0.5, 0.4393], ["Si", 0.0, 0.8333, 0.4393], ["Si", 0.0, 0.3333, 0.4393], ["C", 1.0, 0.5, 0.4255], ["C", 0.1667, 0.8333, 0.4255], ["C", 0.0, 0.0, 0.4255], ["C", 0.1667, 0.3333, 0.4255], ["C", 0.3333, 0.6667, 0.4255], ["C", 0.3333, 0.1667, 0.4255], ["C", 0.5, 0.5, 0.4255], ["C", 0.6667, 0.8333, 0.4255], ["C", 0.5, 1.0, 0.4255], ["C", 0.6667, 0.3333, 0.4255], ["C", 0.8333, 0.6667, 0.4255], ["C", 0.8333, 0.1667, 0.4255], ["Si", 1.0, 0.5, 0.3836], ["Si", 0.1667, 0.8333, 0.3836], ["Si", 0.0, 0.0, 0.3836], ["Si", 0.1667, 0.3333, 0.3836], ["Si", 0.3333, 0.6667, 0.3836], ["Si", 0.3333, 0.1667, 0.3836], ["Si", 0.5, 0.5, 0.3836], ["Si", 0.6667, 0.8333, 0.3836], ["Si", 0.5, 1.0, 0.3836], ["Si", 0.6667, 0.3333, 0.3836], ["Si", 0.8333, 0.6667, 0.3836], ["Si", 0.8333, 0.1667, 0.3836], ["C", 0.1667, 0.6667, 0.3696], ["C", 0.3333, 0.0, 0.3696], ["C", 0.1667, 0.1667, 0.3696], ["C", 0.3333, 0.5, 0.3696], ["C", 0.5, 0.8333, 0.3696], ["C", 0.5, 0.3333, 0.3696], ["C", 0.6667, 0.6667, 0.3696], ["C", 0.8333, 0.0, 0.3696], ["C", 0.6667, 0.1667, 0.3696], ["C", 0.8333, 0.5, 0.3696], ["C", 0.0, 0.8333, 0.3696], ["C", 0.0, 0.3333, 0.3696], ["H", 0.1667, 0.6667, 0.3459], ["H", 0.3333, 0.0, 0.3459], ["H", 0.1667, 0.1667, 0.3459], ["H", 0.3333, 0.5, 0.3459], ["H", 0.5, 0.8333, 0.3459], ["H", 0.5, 0.3333, 0.3459], ["H", 0.6667, 0.6667, 0.3459], ["H", 0.8333, 0.0, 0.3459], ["H", 0.6667, 0.1667, 0.3459], ["H", 0.8333, 0.5, 0.3459], ["H", 0.0, 0.8333, 0.3459], ["H", 0.0, 0.3333, 0.3459], ["Si", 0.9987, 0.5048, 0.9992], ["Si", 0.165, 0.8415, 0.0015], ["Si", 0.9951, 0.0044, 0.0017], ["Si", 0.1686, 0.3382, 0.0008], ["Si", 0.3344, 0.6702, 0.9987], ["Si", 0.3253, 0.1659, 1.0], ["Si", 0.5037, 0.5025, 0.0011], ["Si", 0.6635, 0.8413, 0.0004], ["Si", 0.4973, 0.009, 0.9981], ["Si", 0.6689, 0.3394, 0.0002], ["Si", 0.8366, 0.6743, 0.9984], ["Si", 0.8351, 0.1756, 0.9984], ["C", 0.1668, 0.6712, 0.0123], ["C", 0.333, 0.005, 0.0143], ["C", 0.1636, 0.1696, 0.0148], ["C", 0.3367, 0.5051, 0.0137], ["C", 0.4963, 0.8396, 0.0131], ["C", 0.498, 0.3323, 0.0134], ["C", 0.6686, 0.6729, 0.013], ["C", 0.8309, 0.0068, 0.0139], ["C", 0.667, 0.1716, 0.0127], ["C", 0.8335, 0.5061, 0.0136], ["C", 0.9973, 0.8379, 0.0148], ["C", 0.0015, 0.3397, 0.0135], ["Si", 0.1668, 0.6672, 0.0552], ["Si", 0.3337, 0.001, 0.0559], ["Si", 0.1662, 0.167, 0.0562], ["Si", 0.334, 0.5012, 0.0557], ["Si", 0.499, 0.8345, 0.0553], ["Si", 0.4995, 0.3325, 0.0557], ["Si", 0.6675, 0.668, 0.0554], ["Si", 0.8329, 0.0015, 0.0558], ["Si", 0.6667, 0.1673, 0.0552], ["Si", 0.8335, 0.5012, 0.0555], ["Si", 0.999, 0.8337, 0.0561], ["Si", 0.9999, 0.3343, 0.0555], ["C", 0.1667, 0.5, 0.0695], ["C", 0.3333, 0.8333, 0.0695], ["C", 0.1667, 1.0, 0.0695], ["C", 0.3333, 0.3333, 0.0695], ["C", 0.5, 0.6667, 0.0695], ["C", 0.5, 0.1667, 0.0695], ["C", 0.6667, 0.5, 0.0695], ["C", 0.8333, 0.8333, 0.0695], ["C", 0.6667, 1.0, 0.0695], ["C", 0.8333, 0.3333, 0.0695], ["C", 0.0, 0.6667, 0.0695], ["C", 0.0, 0.1667, 0.0695], ["Si", 0.1667, 0.5, 0.1114], ["Si", 0.3333, 0.8333, 0.1114], ["Si", 0.1667, 1.0, 0.1114], ["Si", 0.3333, 0.3333, 0.1114], ["Si", 0.5, 0.6667, 0.1114], ["Si", 0.5, 0.1667, 0.1114], ["Si", 0.6667, 0.5, 0.1114], ["Si", 0.8333, 0.8333, 0.1114], ["Si", 0.6667, 1.0, 0.1114], ["Si", 0.8333, 0.3333, 0.1114], ["Si", 0.0, 0.6667, 0.1114], ["Si", 0.0, 0.1667, 0.1114], ["C", 0.1667, 0.6667, 0.1254], ["C", 0.3333, 0.0, 0.1254], ["C", 0.1667, 0.1667, 0.1254], ["C", 0.3333, 0.5, 0.1254], ["C", 0.5, 0.8333, 0.1254], ["C", 0.5, 0.3333, 0.1254], ["C", 0.6667, 0.6667, 0.1254], ["C", 0.8333, 0.0, 0.1254], ["C", 0.6667, 0.1667, 0.1254], ["C", 0.8333, 0.5, 0.1254], ["C", 0.0, 0.8333, 0.1254], ["C", 0.0, 0.3333, 0.1254], ["Si", 0.1667, 0.6667, 0.1672], ["Si", 0.3333, 0.0, 0.1672], ["Si", 0.1667, 0.1667, 0.1672], ["Si", 0.3333, 0.5, 0.1672], ["Si", 0.5, 0.8333, 0.1672], ["Si", 0.5, 0.3333, 0.1672], ["Si", 0.6667, 0.6667, 0.1672], ["Si", 0.8333, 0.0, 0.1672], ["Si", 0.6667, 0.1667, 0.1672], ["Si", 0.8333, 0.5, 0.1672], ["Si", 0.0, 0.8333, 0.1672], ["Si", 0.0, 0.3333, 0.1672], ["C", 1.0, 0.5, 0.181], ["C", 0.1667, 0.8333, 0.181], ["C", 0.0, 0.0, 0.181], ["C", 0.1667, 0.3333, 0.181], ["C", 0.3333, 0.6667, 0.181], ["C", 0.3333, 0.1667, 0.181], ["C", 0.5, 0.5, 0.181], ["C", 0.6667, 0.8333, 0.181], ["C", 0.5, 1.0, 0.181], ["C", 0.6667, 0.3333, 0.181], ["C", 0.8333, 0.6667, 0.181], ["C", 0.8333, 0.1667, 0.181], ["Si", 1.0, 0.5, 0.2229], ["Si", 0.1667, 0.8333, 0.2229], ["Si", 0.0, 0.0, 0.2229], ["Si", 0.1667, 0.3333, 0.2229], ["Si", 0.3333, 0.6667, 0.2229], ["Si", 0.3333, 0.1667, 0.2229], ["Si", 0.5, 0.5, 0.2229], ["Si", 0.6667, 0.8333, 0.2229], ["Si", 0.5, 1.0, 0.2229], ["Si", 0.6667, 0.3333, 0.2229], ["Si", 0.8333, 0.6667, 0.2229], ["Si", 0.8333, 0.1667, 0.2229], ["C", 0.1667, 0.6667, 0.2368], ["C", 0.3333, 0.0, 0.2368], ["C", 0.1667, 0.1667, 0.2368], ["C", 0.3333, 0.5, 0.2368], ["C", 0.5, 0.8333, 0.2368], ["C", 0.5, 0.3333, 0.2368], ["C", 0.6667, 0.6667, 0.2368], ["C", 0.8333, 0.0, 0.2368], ["C", 0.6667, 0.1667, 0.2368], ["C", 0.8333, 0.5, 0.2368], ["C", 0.0, 0.8333, 0.2368], ["C", 0.0, 0.3333, 0.2368], ["H", 0.1667, 0.6667, 0.2605], ["H", 0.3333, 0.0, 0.2605], ["H", 0.1667, 0.1667, 0.2605], ["H", 0.3333, 0.5, 0.2605], ["H", 0.5, 0.8333, 0.2605], ["H", 0.5, 0.3333, 0.2605], ["H", 0.6667, 0.6667, 0.2605], ["H", 0.8333, 0.0, 0.2605], ["H", 0.6667, 0.1667, 0.2605], ["H", 0.8333, 0.5, 0.2605], ["H", 0.0, 0.8333, 0.2605], ["H", 0.0, 0.3333, 0.2605], ["N", 0.9181, 0.7794, 0.6864], ["Be", 0.7473, 0.3457, 0.7314], ["Y", 0.0531, 0.7053, 0.9296], ["O", 0.3304, 0.2059, 0.6434], ["O", 0.8326, 0.3171, 0.7016], ["O", 0.0528, 0.6123, 0.7909], ["O", 0.519, 0.5378, 0.8568], ["O", 0.2763, 0.8242, 0.7539], ["O", 0.069, 0.1564, 0.8613], ["O", 0.0476, 0.0, 0.6418], ["N", 0.601, 0.1003, 0.8323], ["Y", 0.2884, 0.3453, 0.7796], ["O", 0.5053, 0.3451, 0.9169], ["Y", 0.9646, 0.1497, 0.8173], ["O", 0.1549, 0.9359, 0.8359], ["O", 0.1255, 0.9777, 0.9179], ["O", 0.3499, 0.2837, 0.7353], ["O", 0.3733, 0.3151, 0.8247], ["O", 0.413, 0.0759, 0.875], ["Y", 0.0047, 0.1886, 0.9334], ["Be", 0.3273, 0.3695, 0.6554], ["O", 0.1294, 0.3364, 0.737], ["O", 0.155, 0.8642, 0.9659], ["O", 0.99, 0.4769, 0.6431], ["Be", 0.5408, 0.0452, 0.8654], ["Y", 0.9752, 0.4749, 0.8701], ["O", 0.5912, 0.5323, 0.7974], ["Y", 0.2663, 0.8206, 0.8668], ["O", 0.8283, 0.1142, 0.7796], ["Y", 0.3541, 0.0658, 0.7291], ["O", 0.5138, 0.4868, 0.9648], ["O", 0.5389, 0.6904, 0.9135], ["O", 0.0377, 0.9164, 0.7398], ["Y", 0.3025, 0.8, 0.6756], ["O", 0.3396, 0.6624, 0.9621], ["N", 0.6473, 0.815, 0.6441], ["Be", 0.4935, 0.6943, 0.657], ["Y", 0.6758, 0.4857, 0.8825], ["O", 0.8463, 0.1938, 0.9625], ["N", 0.8518, 0.0099, 0.9011], ["O", 0.9587, 0.1193, 0.6982], ["O", 0.5269, 0.7888, 0.8219], ["O", 0.5733, 0.2724, 0.7152], ["O", 0.2862, 0.8322, 0.9161], ["Be", 0.0624, 0.8605, 0.6639], ["O", 0.346, 0.6744, 0.6413], ["O", 0.6756, 0.3422, 0.645], ["O", 0.7272, 0.2886, 0.7655], ["O", 0.4662, 0.6956, 0.6924], ["Y", 0.2675, 0.638, 0.8076], ["O", 0.1637, 0.389, 0.8137], ["Be", 0.4548, 0.5482, 0.6987], ["Y", 0.3861, 0.1162, 0.8264], ["Y", 0.0421, 0.3438, 0.6796], ["Y", 0.9059, 0.5473, 0.6821], ["O", 0.849, 0.6853, 0.9618], ["O", 0.3381, 0.0632, 0.7786], ["Y", 0.2521, 0.3884, 0.8585], ["Y", 0.7983, 0.6999, 0.7321], ["O", 0.216, 0.5922, 0.8561], ["O", 0.9831, 0.5059, 0.9627], ["Y", 0.3538, 0.4946, 0.9341], ["Y", 0.6349, 0.1656, 0.6767], ["Y", 0.1011, 0.8612, 0.7866], ["O", 0.8645, 0.723, 0.782], ["Y", 0.7855, 0.8162, 0.9319], ["O", 0.3383, 0.5968, 0.7642], ["O", 0.1742, 0.3343, 0.6409], ["O", 0.8316, 0.9044, 0.8344], ["N", 0.7725, 0.4182, 0.8436], ["O", 0.0445, 0.708, 0.8806], ["O", 0.5716, 0.533, 0.7158], ["O", 0.0989, 0.1242, 0.7844], ["O", 0.4783, 0.9697, 0.7064], ["O", 0.2959, 0.1457, 0.9638], ["Be", 0.834, 0.4139, 0.9455], ["O", 0.4733, 0.5051, 0.6431], ["Be", 0.3807, 0.9372, 0.7792], ["Y", 0.9982, 0.9157, 0.8704], ["O", 0.7925, 0.7183, 0.8891], ["Be", 0.0579, 0.8974, 0.7072], ["Be", 0.2117, 0.0821, 0.6613], ["O", 0.1785, 0.339, 0.9648], ["Y", 0.3714, 0.0832, 0.9227], ["N", 0.2036, 0.9803, 0.6872], ["Be", 0.1333, 0.9956, 0.953], ["Be", 0.2504, 0.3298, 0.7194], ["Y", 0.8013, 0.4917, 0.7935], ["Be", 0.5669, 0.3949, 0.9478], ["O", 0.1303, 0.7961, 0.6416], ["O", 0.8479, 0.5236, 0.734], ["O", 0.5235, 0.9127, 0.8824], ["Y", 0.8455, 0.9457, 0.668], ["O", 0.5473, 0.9805, 0.7757], ["Y", 0.1109, 0.5541, 0.7441], ["O", 0.6787, 0.3568, 0.9627], ["Y", 0.6968, 0.7764, 0.7957], ["Y", 0.4919, 0.854, 0.9319], ["Y", 0.9564, 0.0852, 0.7455], ["Be", 0.5093, 0.3711, 0.7214], ["Be", 0.9163, 0.1298, 0.8752], ["O", 0.1682, 0.3792, 0.9044], ["O", 0.6593, 0.8537, 0.9646], ["Be", 0.5281, 0.9408, 0.8143], ["O", 0.835, 0.158, 0.6458], ["N", 0.1213, 0.5974, 0.6974], ["Y", 0.6324, 0.7944, 0.8672], ["O", 0.4834, 0.9965, 0.6438], ["O", 0.4896, 0.0206, 0.9617], ["O", 0.854, 0.4626, 0.9127], ["O", 0.7123, 0.8434, 0.7473], ["O", 0.3431, 0.8734, 0.8139], ["Be", 0.7408, 0.2471, 0.8427], ["Y", 0.4897, 0.8099, 0.7376], ["Be", 0.5119, 0.4675, 0.8261], ["O", 0.8766, 0.2351, 0.8576], ["O", 0.3059, 0.4006, 0.6892], ["O", 0.996, 0.0061, 0.9645], ["Be", 0.6958, 0.1354, 0.7758]]}, "structure_after_r2scan": {"lattice_angstrom": [[9.228, 5.328, 0.0], [-9.228, 5.328, 0.0], [0.0, 0.0, 45.189]], "sites_fractional": [["Si", 0.0013, 0.493, 0.6079], ["Si", 0.1626, 0.8227, 0.6062], ["Si", 0.0104, 0.0006, 0.6059], ["Si", 0.1663, 0.3324, 0.6052], ["Si", 0.3362, 0.6655, 0.6054], ["Si", 0.3352, 0.1719, 0.6071], ["Si", 0.4965, 0.4988, 0.607], ["Si", 0.6635, 0.8308, 0.6078], ["Si", 0.4965, 0.996, 0.6079], ["Si", 0.6671, 0.3311, 0.6096], ["Si", 0.8306, 0.6637, 0.5987], ["Si", 0.8336, 0.1622, 0.6094], ["C", 0.1661, 0.6609, 0.5925], ["C", 0.3289, 0.9983, 0.5943], ["C", 0.1692, 0.1669, 0.5917], ["C", 0.333, 0.4983, 0.5914], ["C", 0.5003, 0.8341, 0.5918], ["C", 0.5031, 0.3343, 0.5938], ["C", 0.6637, 0.6633, 0.5923], ["C", 0.8377, 0.9975, 0.5945], ["C", 0.6668, 0.1644, 0.5945], ["C", 0.8342, 0.4973, 0.5938], ["C", 0.0, 0.8303, 0.5919], ["C", 0.9975, 0.3279, 0.5928], ["Si", 0.167, 0.6653, 0.5509], ["Si", 0.3328, 0.9998, 0.5516], ["Si", 0.1669, 0.1669, 0.5504], ["Si", 0.3331, 0.4995, 0.5505], ["Si", 0.5004, 0.8343, 0.5509], ["Si", 0.5003, 0.333, 0.5515], ["Si", 0.6651, 0.6657, 0.5501], ["Si", 0.8341, 0.0003, 0.5518], ["Si", 0.6665, 0.1659, 0.552], ["Si", 0.8332, 0.4987, 0.5505], ["Si", 0.0003, 0.8334, 0.5497], ["Si", 0.9995, 0.3321, 0.5512], ["C", 0.1667, 0.5, 0.5369], ["C", 0.3333, 0.8333, 0.5369], ["C", 0.1667, 1.0, 0.5369], ["C", 0.3333, 0.3333, 0.5369], ["C", 0.5, 0.6667, 0.5369], ["C", 0.5, 0.1667, 0.5369], ["C", 0.6667, 0.5, 0.5369], ["C", 0.8333, 0.8333, 0.5369], ["C", 0.6667, 1.0, 0.5369], ["C", 0.8333, 0.3333, 0.5369], ["C", 0.0, 0.6667, 0.5369], ["C", 0.0, 0.1667, 0.5369], ["Si", 0.1667, 0.5, 0.495], ["Si", 0.3333, 0.8333, 0.495], ["Si", 0.1667, 1.0, 0.495], ["Si", 0.3333, 0.3333, 0.495], ["Si", 0.5, 0.6667, 0.495], ["Si", 0.5, 0.1667, 0.495], ["Si", 0.6667, 0.5, 0.495], ["Si", 0.8333, 0.8333, 0.495], ["Si", 0.6667, 1.0, 0.495], ["Si", 0.8333, 0.3333, 0.495], ["Si", 0.0, 0.6667, 0.495], ["Si", 0.0, 0.1667, 0.495], ["C", 0.1667, 0.6667, 0.481], ["C", 0.3333, 0.0, 0.481], ["C", 0.1667, 0.1667, 0.481], ["C", 0.3333, 0.5, 0.481], ["C", 0.5, 0.8333, 0.481], ["C", 0.5, 0.3333, 0.481], ["C", 0.6667, 0.6667, 0.481], ["C", 0.8333, 0.0, 0.481], ["C", 0.6667, 0.1667, 0.481], ["C", 0.8333, 0.5, 0.481], ["C", 0.0, 0.8333, 0.481], ["C", 0.0, 0.3333, 0.481], ["Si", 0.1667, 0.6667, 0.4393], ["Si", 0.3333, 0.0, 0.4393], ["Si", 0.1667, 0.1667, 0.4393], ["Si", 0.3333, 0.5, 0.4393], ["Si", 0.5, 0.8333, 0.4393], ["Si", 0.5, 0.3333, 0.4393], ["Si", 0.6667, 0.6667, 0.4393], ["Si", 0.8333, 0.0, 0.4393], ["Si", 0.6667, 0.1667, 0.4393], ["Si", 0.8333, 0.5, 0.4393], ["Si", 0.0, 0.8333, 0.4393], ["Si", 0.0, 0.3333, 0.4393], ["C", 1.0, 0.5, 0.4255], ["C", 0.1667, 0.8333, 0.4255], ["C", 0.0, 0.0, 0.4255], ["C", 0.1667, 0.3333, 0.4255], ["C", 0.3333, 0.6667, 0.4255], ["C", 0.3333, 0.1667, 0.4255], ["C", 0.5, 0.5, 0.4255], ["C", 0.6667, 0.8333, 0.4255], ["C", 0.5, 1.0, 0.4255], ["C", 0.6667, 0.3333, 0.4255], ["C", 0.8333, 0.6667, 0.4255], ["C", 0.8333, 0.1667, 0.4255], ["Si", 1.0, 0.5, 0.3836], ["Si", 0.1667, 0.8333, 0.3836], ["Si", 0.0, 0.0, 0.3836], ["Si", 0.1667, 0.3333, 0.3836], ["Si", 0.3333, 0.6667, 0.3836], ["Si", 0.3333, 0.1667, 0.3836], ["Si", 0.5, 0.5, 0.3836], ["Si", 0.6667, 0.8333, 0.3836], ["Si", 0.5, 1.0, 0.3836], ["Si", 0.6667, 0.3333, 0.3836], ["Si", 0.8333, 0.6667, 0.3836], ["Si", 0.8333, 0.1667, 0.3836], ["C", 0.1667, 0.6667, 0.3696], ["C", 0.3333, 0.0, 0.3696], ["C", 0.1667, 0.1667, 0.3696], ["C", 0.3333, 0.5, 0.3696], ["C", 0.5, 0.8333, 0.3696], ["C", 0.5, 0.3333, 0.3696], ["C", 0.6667, 0.6667, 0.3696], ["C", 0.8333, 0.0, 0.3696], ["C", 0.6667, 0.1667, 0.3696], ["C", 0.8333, 0.5, 0.3696], ["C", 0.0, 0.8333, 0.3696], ["C", 0.0, 0.3333, 0.3696], ["H", 0.1667, 0.6667, 0.3459], ["H", 0.3333, 0.0, 0.3459], ["H", 0.1667, 0.1667, 0.3459], ["H", 0.3333, 0.5, 0.3459], ["H", 0.5, 0.8333, 0.3459], ["H", 0.5, 0.3333, 0.3459], ["H", 0.6667, 0.6667, 0.3459], ["H", 0.8333, 0.0, 0.3459], ["H", 0.6667, 0.1667, 0.3459], ["H", 0.8333, 0.5, 0.3459], ["H", 0.0, 0.8333, 0.3459], ["H", 0.0, 0.3333, 0.3459], ["Si", 0.9987, 0.5016, 0.9995], ["Si", 0.1657, 0.8384, 0.0014], ["Si", 0.9962, 0.0014, 0.0016], ["Si", 0.168, 0.3352, 0.0007], ["Si", 0.3349, 0.6671, 0.9987], ["Si", 0.3255, 0.1628, 0.9998], ["Si", 0.5037, 0.4993, 0.0009], ["Si", 0.6644, 0.838, 0.0003], ["Si", 0.4977, 0.0054, 0.9982], ["Si", 0.669, 0.3365, 0.0003], ["Si", 0.837, 0.6709, 0.9986], ["Si", 0.8348, 0.1721, 0.9986], ["C", 0.1672, 0.6686, 0.0124], ["C", 0.3334, 0.0024, 0.0143], ["C", 0.1641, 0.1674, 0.0147], ["C", 0.3365, 0.502, 0.0136], ["C", 0.4973, 0.8369, 0.0131], ["C", 0.4981, 0.3298, 0.0134], ["C", 0.6684, 0.6698, 0.013], ["C", 0.8316, 0.0037, 0.0138], ["C", 0.6668, 0.1689, 0.0128], ["C", 0.8335, 0.5031, 0.0138], ["C", 0.9982, 0.8354, 0.0148], ["C", 0.0014, 0.337, 0.0137], ["Si", 0.1669, 0.6668, 0.0551], ["Si", 0.3338, 0.0006, 0.0557], ["Si", 0.1662, 0.1665, 0.056], ["Si", 0.3341, 0.5006, 0.0555], ["Si", 0.499, 0.8341, 0.0552], ["Si", 0.4993, 0.3318, 0.0556], ["Si", 0.6674, 0.6674, 0.0553], ["Si", 0.8331, 0.0011, 0.0556], ["Si", 0.6666, 0.1667, 0.0551], ["Si", 0.8334, 0.5007, 0.0555], ["Si", 0.9991, 0.8333, 0.056], ["Si", 0.9999, 0.3338, 0.0554], ["C", 0.1667, 0.5, 0.0695], ["C", 0.3333, 0.8333, 0.0695], ["C", 0.1667, 1.0, 0.0695], ["C", 0.3333, 0.3333, 0.0695], ["C", 0.5, 0.6667, 0.0695], ["C", 0.5, 0.1667, 0.0695], ["C", 0.6667, 0.5, 0.0695], ["C", 0.8333, 0.8333, 0.0695], ["C", 0.6667, 1.0, 0.0695], ["C", 0.8333, 0.3333, 0.0695], ["C", 0.0, 0.6667, 0.0695], ["C", 0.0, 0.1667, 0.0695], ["Si", 0.1667, 0.5, 0.1114], ["Si", 0.3333, 0.8333, 0.1114], ["Si", 0.1667, 1.0, 0.1114], ["Si", 0.3333, 0.3333, 0.1114], ["Si", 0.5, 0.6667, 0.1114], ["Si", 0.5, 0.1667, 0.1114], ["Si", 0.6667, 0.5, 0.1114], ["Si", 0.8333, 0.8333, 0.1114], ["Si", 0.6667, 1.0, 0.1114], ["Si", 0.8333, 0.3333, 0.1114], ["Si", 0.0, 0.6667, 0.1114], ["Si", 0.0, 0.1667, 0.1114], ["C", 0.1667, 0.6667, 0.1254], ["C", 0.3333, 0.0, 0.1254], ["C", 0.1667, 0.1667, 0.1254], ["C", 0.3333, 0.5, 0.1254], ["C", 0.5, 0.8333, 0.1254], ["C", 0.5, 0.3333, 0.1254], ["C", 0.6667, 0.6667, 0.1254], ["C", 0.8333, 0.0, 0.1254], ["C", 0.6667, 0.1667, 0.1254], ["C", 0.8333, 0.5, 0.1254], ["C", 0.0, 0.8333, 0.1254], ["C", 0.0, 0.3333, 0.1254], ["Si", 0.1667, 0.6667, 0.1672], ["Si", 0.3333, 0.0, 0.1672], ["Si", 0.1667, 0.1667, 0.1672], ["Si", 0.3333, 0.5, 0.1672], ["Si", 0.5, 0.8333, 0.1672], ["Si", 0.5, 0.3333, 0.1672], ["Si", 0.6667, 0.6667, 0.1672], ["Si", 0.8333, 0.0, 0.1672], ["Si", 0.6667, 0.1667, 0.1672], ["Si", 0.8333, 0.5, 0.1672], ["Si", 0.0, 0.8333, 0.1672], ["Si", 0.0, 0.3333, 0.1672], ["C", 1.0, 0.5, 0.181], ["C", 0.1667, 0.8333, 0.181], ["C", 0.0, 0.0, 0.181], ["C", 0.1667, 0.3333, 0.181], ["C", 0.3333, 0.6667, 0.181], ["C", 0.3333, 0.1667, 0.181], ["C", 0.5, 0.5, 0.181], ["C", 0.6667, 0.8333, 0.181], ["C", 0.5, 1.0, 0.181], ["C", 0.6667, 0.3333, 0.181], ["C", 0.8333, 0.6667, 0.181], ["C", 0.8333, 0.1667, 0.181], ["Si", 1.0, 0.5, 0.2229], ["Si", 0.1667, 0.8333, 0.2229], ["Si", 0.0, 0.0, 0.2229], ["Si", 0.1667, 0.3333, 0.2229], ["Si", 0.3333, 0.6667, 0.2229], ["Si", 0.3333, 0.1667, 0.2229], ["Si", 0.5, 0.5, 0.2229], ["Si", 0.6667, 0.8333, 0.2229], ["Si", 0.5, 1.0, 0.2229], ["Si", 0.6667, 0.3333, 0.2229], ["Si", 0.8333, 0.6667, 0.2229], ["Si", 0.8333, 0.1667, 0.2229], ["C", 0.1667, 0.6667, 0.2368], ["C", 0.3333, 0.0, 0.2368], ["C", 0.1667, 0.1667, 0.2368], ["C", 0.3333, 0.5, 0.2368], ["C", 0.5, 0.8333, 0.2368], ["C", 0.5, 0.3333, 0.2368], ["C", 0.6667, 0.6667, 0.2368], ["C", 0.8333, 0.0, 0.2368], ["C", 0.6667, 0.1667, 0.2368], ["C", 0.8333, 0.5, 0.2368], ["C", 0.0, 0.8333, 0.2368], ["C", 0.0, 0.3333, 0.2368], ["H", 0.1667, 0.6667, 0.2605], ["H", 0.3333, 0.0, 0.2605], ["H", 0.1667, 0.1667, 0.2605], ["H", 0.3333, 0.5, 0.2605], ["H", 0.5, 0.8333, 0.2605], ["H", 0.5, 0.3333, 0.2605], ["H", 0.6667, 0.6667, 0.2605], ["H", 0.8333, 0.0, 0.2605], ["H", 0.6667, 0.1667, 0.2605], ["H", 0.8333, 0.5, 0.2605], ["H", 0.0, 0.8333, 0.2605], ["H", 0.0, 0.3333, 0.2605], ["N", 0.923, 0.7673, 0.687], ["Be", 0.7518, 0.3305, 0.7319], ["Y", 0.0553, 0.6979, 0.93], ["O", 0.3309, 0.2008, 0.6436], ["O", 0.837, 0.3073, 0.7017], ["O", 0.0599, 0.5972, 0.7908], ["O", 0.5272, 0.5269, 0.8568], ["O", 0.2848, 0.8079, 0.7539], ["O", 0.0764, 0.1432, 0.8617], ["O", 0.0466, 0.9929, 0.6425], ["N", 0.6063, 0.0845, 0.8326], ["Y", 0.3017, 0.3367, 0.7799], ["O", 0.5059, 0.3352, 0.917], ["Y", 0.9771, 0.1371, 0.8173], ["O", 0.1612, 0.9213, 0.8362], ["O", 0.1276, 0.9669, 0.918], ["O", 0.356, 0.2703, 0.7354], ["O", 0.3825, 0.3024, 0.8252], ["O", 0.4212, 0.0662, 0.8753], ["Y", 0.0018, 0.1801, 0.9336], ["Be", 0.3297, 0.3627, 0.6554], ["O", 0.1348, 0.3236, 0.7365], ["O", 0.1567, 0.8584, 0.9658], ["O", 0.9914, 0.4725, 0.6433], ["Be", 0.5464, 0.0335, 0.8657], ["Y", 0.9802, 0.4617, 0.8708], ["O", 0.5954, 0.5187, 0.797], ["Y", 0.2719, 0.8075, 0.8672], ["O", 0.8356, 0.096, 0.7802], ["Y", 0.3606, 0.0526, 0.7292], ["O", 0.5134, 0.4818, 0.9646], ["O", 0.5414, 0.6816, 0.9139], ["O", 0.0466, 0.9035, 0.7404], ["Y", 0.3063, 0.7906, 0.6754], ["O", 0.3423, 0.6589, 0.9623], ["N", 0.6499, 0.8076, 0.644], ["Be", 0.4962, 0.6792, 0.6563], ["Y", 0.6801, 0.4723, 0.8826], ["O", 0.8452, 0.1882, 0.9626], ["N", 0.8532, 0.9986, 0.9009], ["O", 0.955, 0.1061, 0.6986], ["O", 0.5328, 0.7738, 0.8222], ["O", 0.5785, 0.258, 0.7155], ["O", 0.2886, 0.8228, 0.9164], ["Be", 0.0666, 0.8535, 0.6643], ["O", 0.3486, 0.6679, 0.6413], ["O", 0.6769, 0.3369, 0.6455], ["O", 0.7331, 0.2701, 0.7658], ["O", 0.4736, 0.6819, 0.6923], ["Y", 0.2754, 0.6236, 0.8078], ["O", 0.1741, 0.3766, 0.814], ["Be", 0.4636, 0.5353, 0.6984], ["Y", 0.392, 0.102, 0.8264], ["Y", 0.0421, 0.3317, 0.68], ["Y", 0.9087, 0.5368, 0.6825], ["O", 0.8504, 0.6796, 0.9621], ["O", 0.3468, 0.0475, 0.7784], ["Y", 0.2601, 0.3761, 0.859], ["Y", 0.8046, 0.6873, 0.733], ["O", 0.2216, 0.579, 0.8564], ["O", 0.9832, 0.5013, 0.963], ["Y", 0.352, 0.4884, 0.9344], ["Y", 0.6404, 0.156, 0.6761], ["Y", 0.109, 0.8444, 0.787], ["O", 0.8714, 0.7103, 0.7828], ["Y", 0.7863, 0.8067, 0.9321], ["O", 0.3453, 0.5804, 0.7644], ["O", 0.1765, 0.3304, 0.6411], ["O", 0.8384, 0.8911, 0.8348], ["N", 0.7781, 0.404, 0.8437], ["O", 0.0488, 0.6947, 0.881], ["O", 0.5793, 0.5193, 0.7156], ["O", 0.1114, 0.1152, 0.7843], ["O", 0.4847, 0.9568, 0.7063], ["O", 0.296, 0.1401, 0.9635], ["Be", 0.8339, 0.4054, 0.946], ["O", 0.4757, 0.5026, 0.6432], ["Be", 0.3883, 0.9211, 0.7793], ["Y", 0.0027, 0.902, 0.8707], ["O", 0.7973, 0.7055, 0.8901], ["Be", 0.064, 0.8848, 0.7077], ["Be", 0.2139, 0.0762, 0.6616], ["O", 0.176, 0.3343, 0.9647], ["Y", 0.3726, 0.0735, 0.923], ["N", 0.2067, 0.9728, 0.6874], ["Be", 0.1344, 0.9891, 0.9529], ["Be", 0.2572, 0.3177, 0.7195], ["Y", 0.8077, 0.4775, 0.7932], ["Be", 0.5651, 0.3872, 0.9479], ["O", 0.1342, 0.7921, 0.6418], ["O", 0.8501, 0.5084, 0.7353], ["O", 0.5261, 0.8996, 0.8825], ["Y", 0.8442, 0.9283, 0.6696], ["O", 0.5544, 0.9622, 0.7762], ["Y", 0.1177, 0.5408, 0.7441], ["O", 0.6789, 0.3525, 0.9629], ["Y", 0.704, 0.7654, 0.7959], ["Y", 0.4966, 0.8482, 0.9319], ["Y", 0.9662, 0.073, 0.7457], ["Be", 0.5149, 0.3572, 0.7214], ["Be", 0.9231, 0.1175, 0.8749], ["O", 0.1678, 0.3674, 0.9042], ["O", 0.6617, 0.8481, 0.9645], ["Be", 0.5336, 0.9253, 0.8147], ["O", 0.8357, 0.1534, 0.6459], ["N", 0.1259, 0.5883, 0.6978], ["Y", 0.6378, 0.7829, 0.8675], ["O", 0.4823, 0.9914, 0.6437], ["O", 0.49, 0.0136, 0.9617], ["O", 0.8548, 0.447, 0.9128], ["O", 0.7182, 0.8296, 0.7471], ["O", 0.3489, 0.8585, 0.814], ["Be", 0.7474, 0.2327, 0.8425], ["Y", 0.4941, 0.7939, 0.7373], ["Be", 0.5206, 0.4554, 0.8263], ["O", 0.8847, 0.2226, 0.8571], ["O", 0.3139, 0.3886, 0.6894], ["O", 0.9978, 0.0009, 0.9644], ["Be", 0.7025, 0.1171, 0.7762]]}, "definitions": "The barrier for holes is the channel's valence edge less the insulator's, and that for electrons is the insulator's conduction edge less the channel's. By our own rule, the glass's valence edge passes over one filled level for every 20 anions, which in oxides usually puts it 0.2 to 0.7 eV under the highest, and with nitrogen can put it further. Its conduction edge passes over up to as many empty levels that are spread over fewer than ten atoms.", "run_times": ["r²SCAN and HSE06 on the channel's crystal (8 atoms): 8 s on 16 vCPUs (Intel Xeon).", "melt, quench and vibrations of the glass with PET-MAD, 6 runs (112 atoms): 2,120 to 2,527 s each on 4 vCPUs (AMD EPYC).", "r²SCAN relaxation of the glass in the DFT code, 6 runs (112 atoms): 269 to 665 s each on 16 vCPUs (Intel Xeon).", "levels of the glass in the DFT code, once with HSE06 and twice with dielectric-dependent PBE0, 6 runs (112 atoms): 243 to 644 s each on 16 vCPUs (Intel Xeon).", "melt and quench of the insulator on the channel with PET-MAD, 10 runs (287 atoms): 723 to 2,411 s each on 16 vCPUs (AMD EPYC, Intel Xeon).", "r²SCAN relaxation of the stack in the DFT code, 10 runs (383 atoms): 186 to 291 s each on 16 vCPUs (Intel Xeon)."]}